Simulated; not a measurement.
{"material": "Sb", "space_group": "Pm-3m (221)", "method": "Plane-wave PAW DFT in our DFT code, on a perfect, fully ordered crystal, which may really be disordered, or stable only at another pressure or temperature. The main method, r²SCAN, relaxed it at 0 K within its space group, and searched its primitive cell for a lower electronic or magnetic state. Its Fermi surface is in r²SCAN, PBEsol, LAK (the meta-GGA of Lebeda, Aschebrock and Kümmel), HSE06 and r²SCAN with spin–orbit coupling, all from that structure and any moments, with no further search. Spin–orbit coupling is left out unless it's named. The interpolated bands were cut into sheets at a row of energies, for a thermal mean at 295 K, and Chambers's formula was summed over the electrons' semiclassical orbits on them, without magnetic breakdown. Except in any section on phonons, the scattering isn't calculated. Every state is assumed to have either the same mean free path λ or the same relaxation time, whose size then cancels from the weak-field Hall coefficient.", "definitions": "The Hall tensor R is that of E = (R B) × J, and is negative for electrons. Its mean is a third of its trace. The Hall density is 1/|eR|, from that mean, and counts the carriers only for a single round pocket. ρλ is the resistivity times an equal path, and its mean is that of the mean conductivity. The Hall mobility is the size of the mean R over the mean resistivity, so in an anisotropic metal it mixes directions. It's left out where the anisotropy is extreme, or puts it above the mobility for every choice of axes. The ballistic conductance is per area of the named plane. x lies along a, y in the plane of a and b, and z at right angles to both.", "tests": "Our tests, as shares of a Hall tensor's largest component (or of 0.5e-10 m³/C, if that is more), for assumed scattering: in the main method, finer meshes and sheets moved about 4,000 metals' tensors at 0 K by a median 0.3%, about one in 100 by over 10%, and the worst by 56%. Our own sum over the triangles stands in for the orbits where the usual sheets failed, where ρλ differs over tenfold between directions, or where the tensors at 0 and 295 K lie very far apart. In PBEsol, VASP with BoltzTraP2 repeated 131 cells of up to 8 atoms within a median 2.5% for equal paths and 5% for equal times, though a tenth were over about 20% off, and the worst 73%. The finer settings moved the mean transverse magnetoresistance at 100 T nm by a median 0.3% of itself and up to 20%, where it's over 0.001%. HSE06's k-mesh is twice as coarse as the others', and neither it nor the phonons' meshes were tested.", "lab_check": "Our Hall coefficients missed their lab check, which was fixed beforehand for equal paths. In 16 nonmagnetic elements at room temperature, the main method's differed from the measured ones by a median 59%, and had the wrong sign in 5 of the 14 that aren't near zero. For equal times they differed by 41%, with one of those signs wrong and another value near zero, and with the phonons' own scattering by 24% (in 15), with none wrong. Most of the measurements were taken at second hand, and one doubtful one was left out.", "series": ["Elemental metals: Hall coefficients"], "doubts": ["Dispersion may matter to its structure, and was left out, so any weakly bound layers or chains may lie too far apart.", "Some of these results are doubtful; see the notes after them."], "with_the_phonons'_scattering": {"method": "The linearised Boltzmann equation was solved at 295 K, at each functional's own 0 K lattice and without spin–orbit coupling, with harmonic phonons and their couplings from density-functional perturbation theory. It leaves out thermal expansion, anharmonicity, defects and all other scattering. The mean free path is ρλ over the resistivity, averaged over three axes.", "no_result": {"r²SCAN": "Its harmonic phonons have imaginary modes, of up to 16i meV, beside which the scattering has no converged value.", "PBEsol": "Its harmonic phonons have imaginary modes, of up to 13i meV, beside which the scattering has no converged value.", "RPBE": "Its harmonic phonons have imaginary modes, of up to 17i meV, beside which the scattering has no converged value."}}, "Hall_coefficient_at_295_K_for_assumed_scattering_1e-10_m3_C": {"r²SCAN": {"equal_mean_free_paths": 0.194, "equal_relaxation_times": 0.275}, "PBEsol": {"equal_mean_free_paths": 0.098, "equal_relaxation_times": 0.172}, "LAK": {"equal_mean_free_paths": 0.252, "equal_relaxation_times": 0.33}, "HSE06": {"equal_mean_free_paths": 0.161, "equal_relaxation_times": 0.248}, "r²SCAN with spin–orbit coupling": {"equal_mean_free_paths": 0.153, "equal_relaxation_times": 0.213}}, "its_mean_for_equal_paths": {"sign": "All 5 methods with a value have it positive, though they share that assumption.", "range_across_methods_1e-10_m3_C": 0.154, "as_percent_of_their_mean_size": 90.0}, "from_that_mean": {"r²SCAN": {"sign": "as of holes", "Hall_density_1e22_per_cm3": 32.1, "Hall_density_per_atom": 9.45, "Hall_mobility_for_each_nm_of_path_cm2_V_s": 0.268}, "PBEsol": {"sign": "as of holes", "Hall_density_1e22_per_cm3": 63.4, "Hall_density_per_atom": 18.6, "Hall_mobility_for_each_nm_of_path_cm2_V_s": 0.143}, "LAK": {"sign": "as of holes", "Hall_density_1e22_per_cm3": 24.8, "Hall_density_per_atom": 7.3, "Hall_mobility_for_each_nm_of_path_cm2_V_s": 0.338}, "HSE06": {"sign": "as of holes", "Hall_density_1e22_per_cm3": 38.9, "Hall_density_per_atom": 11.4, "Hall_mobility_for_each_nm_of_path_cm2_V_s": 0.225}, "r²SCAN with spin–orbit coupling": {"sign": "as of holes", "Hall_density_1e22_per_cm3": 40.9, "Hall_density_per_atom": 12.0, "Hall_mobility_for_each_nm_of_path_cm2_V_s": 0.205}}, "by_band_in_r²SCAN_for_equal_paths": {"about": "The bands near the Fermi level, upwards in energy, but for those with next to no part. Two that a screw axis sticks together on a face of the zone count as one.", "bands": [{"percent_of_the_conductivity": 16.1, "part_of_the_mean_Hall_coefficient_1e-10_m3_C": 0.418}, {"percent_of_the_conductivity": 71.0, "part_of_the_mean_Hall_coefficient_1e-10_m3_C": 0.206}, {"percent_of_the_conductivity": 12.9, "part_of_the_mean_Hall_coefficient_1e-10_m3_C": -0.431}]}, "magnetoresistance": {"about": "The rise of the resistivity in a field, in % and to no finer than 0.001, for equal paths. It depends only on the field times the path. A mean is over fields and currents along x, y and z. These values have no lab check.", "transverse_mean": {"r²SCAN": {"100 T nm": 0.89, "1000 T nm": 23.0}, "PBEsol": {"100 T nm": 1.0, "1000 T nm": 25.0}, "LAK": {"100 T nm": 0.82, "1000 T nm": 22.0}, "HSE06": {"100 T nm": 0.93, "1000 T nm": 24.0}, "r²SCAN with spin–orbit coupling": {"100 T nm": 0.79, "1000 T nm": 23.0}}, "longitudinal_mean": {"r²SCAN": {"100 T nm": 0.16, "1000 T nm": 3.9}, "PBEsol": {"100 T nm": 0.2, "1000 T nm": 5.2}, "LAK": {"100 T nm": 0.14, "1000 T nm": 3.2}, "HSE06": {"100 T nm": 0.17, "1000 T nm": 4.2}, "r²SCAN with spin–orbit coupling": {"100 T nm": 0.091, "1000 T nm": 3.2}}}, "Fermi_surface": {"r²SCAN": {"rho_lambda_1e-16_ohm_m2": 7.24, "mean_speed_1e5_m_s": 16.9, "ballistic_conductance_1e15_S_m2": {"(001)": 0.878, "(110)": 1.05, "(111)": 1.16}}, "PBEsol": {"rho_lambda_1e-16_ohm_m2": 6.89, "mean_speed_1e5_m_s": 16.3, "ballistic_conductance_1e15_S_m2": {"(001)": 0.935, "(110)": 1.1, "(111)": 1.21}}, "LAK": {"rho_lambda_1e-16_ohm_m2": 7.43, "mean_speed_1e5_m_s": 16.9, "ballistic_conductance_1e15_S_m2": {"(001)": 0.849, "(110)": 1.02, "(111)": 1.13}}, "HSE06": {"rho_lambda_1e-16_ohm_m2": 7.13, "mean_speed_1e5_m_s": 18.2, "ballistic_conductance_1e15_S_m2": {"(001)": 0.894, "(110)": 1.06, "(111)": 1.17}}, "r²SCAN with spin–orbit coupling": {"rho_lambda_1e-16_ohm_m2": 7.45, "mean_speed_1e5_m_s": 16.5, "ballistic_conductance_1e15_S_m2": {"(001)": 0.85, "(110)": 1.01, "(111)": 1.12}}}, "at_0_K": {"Hall_coefficient_1e-10_m3_C": {"r²SCAN": {"equal_mean_free_paths": 0.194, "equal_relaxation_times": 0.276}}, "largest_change_of_a_component_with_finer_meshes_and_sheets_in_r²SCAN": {"equal_mean_free_paths": {"1e-10_m3_C": 0.0, "percent_of_the_largest_component": 0.1}, "equal_relaxation_times": {"1e-10_m3_C": 0.001, "percent_of_the_largest_component": 0.2}}}, "copper_calculated_likewise": {"Hall_coefficient_at_295_K_1e-10_m3_C": {"with_the_phonons'_scattering": {"r²SCAN": -0.399, "PBEsol": -0.389, "RPBE": -0.477}, "equal_mean_free_paths": {"r²SCAN": -0.357, "PBEsol": -0.358, "LAK": -0.35, "HSE06": -0.375}, "equal_relaxation_times": {"r²SCAN": -0.452, "PBEsol": -0.453, "LAK": -0.444, "HSE06": -0.472}}, "transverse_magnetoresistance_at_100_T_nm_percent": {"r²SCAN": 0.027, "PBEsol": 0.027, "LAK": 0.027, "HSE06": 0.028}}, "structure_in_r²SCAN": {"conventional_cell": {"lengths_A": [3.0868, 3.0868, 3.0868], "angles_deg": [90.0, 90.0, 90.0]}, "primitive_vectors_A": [[3.0868, 0.0, 0.0], [0.0, 3.0868, 0.0], [0.0, 0.0, 3.0868]], "fractional_sites": [["Sb", 0.0, 0.0, 0.0]]}, "notes_on_the_results": {"doubts": ["Its lattice has imaginary harmonic phonons at 295 K in r²SCAN, PBEsol and RPBE, of up to 17i meV. Whether the real crystal keeps this structure wasn't calculated.", "In r²SCAN its bands' parts of the mean Hall coefficient for equal paths nearly cancel, so unequal scattering could change even its sign."]}, "run_times": ["r²SCAN relaxation of the crystal, with a search for lower electronic states, in our DFT code (1 atoms): 13 s on 32 vCPUs (AMD EPYC 9755).", "r²SCAN Fermi sheets at 295 K, with their orbits in a magnetic field, in our DFT code (1 atoms): 214 s on 16 vCPUs (Intel Xeon).", "r²SCAN Fermi sheets at 0 K, with their orbits in a magnetic field, in our DFT code, 2 runs (1 atoms): 18 to 83 s each on 16 vCPUs (AMD EPYC 9755, Intel Xeon).", "PBEsol Fermi sheets at 295 K, with their orbits in a magnetic field, in our DFT code (1 atoms): 97 s on 16 vCPUs (Intel Xeon).", "LAK Fermi sheets at 295 K, with their orbits in a magnetic field, in our DFT code (1 atoms): 42 s on 16 vCPUs (AMD EPYC).", "HSE06 Fermi sheets at 295 K, with their orbits in a magnetic field, in our DFT code (1 atoms): 151 s on 16 vCPUs (Intel Xeon).", "r²SCAN with spin–orbit coupling Fermi sheets at 295 K, with their orbits in a magnetic field, in our DFT code (1 atoms): 87 s on 16 vCPUs (Intel Xeon).", "r²SCAN phonons and their Hall coefficient, in our DFT code (1 atoms): 169 s on 32 vCPUs (Intel Xeon).", "PBEsol relaxation of the crystal, with a search for lower electronic states, in our DFT code (1 atoms): 8 s on 32 vCPUs (AMD EPYC).", "PBEsol phonons and their Hall coefficient, in our DFT code (1 atoms): 348 s on 32 vCPUs (Intel Xeon).", "RPBE relaxation of the crystal, with a search for lower electronic states, in our DFT code (1 atoms): 12 s on 32 vCPUs (Intel Xeon).", "RPBE phonons and their Hall coefficient, in our DFT code (1 atoms): 160 s on 32 vCPUs (Intel Xeon)."]}